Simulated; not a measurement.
{"formula": "AgPS", "space_group": "Pnma", "property": "point defect", "of": {"defect": "O on S's site"}, "method": {"name": "r²SCAN supercell at one k-point, searched from several starting structures in PBEsol, corrected for its size, and set against HSE06's band edges", "program": "VASP 6.6.1, with our DFT code for the band edges and the permittivity, and pydefect 0.10.1 for the correction"}, "notes": ["Charges from +2 to −2 were calculated, in a supercell of 72 atoms whose images lie 11.8 Å apart. There, at one mean-value k-point, away from Γ, VASP relaxed 15 defect structures with PBEsol, and then, with r²SCAN, the best at each charge that the defect held. A relaxation stops, often at its first step in the second functional, once it is predicted to gain under 4 meV more in the first or 8 meV in the second, and that gain is counted. One that runs out of steps may have up to 50 meV left. The size correction (after Kumagai and Oba) uses a static permittivity of 9.6 to 10.6 by axis, from our DFT code's perturbation theory with r²SCAN. That functional gives this crystal a direct gap of only 0.49 eV, so the permittivity is a rough one, from a coarse k-mesh that avoids the points of high symmetry.", "O₂ is taken as no richer than at 1000 K and 1 bar, and all else is at 0 K.", "An electron that might trap itself beside it wasn't sought. Only the nearest neighbours are listed, so longer bonds may be left out.", "The remaining notes are on the crystal's structure and ground state.", "r²SCAN puts Cu's and Ag's filled d levels too high, so such a compound's gap is typically 0.6 to 1.1 eV too narrow, and can close."], "caution": "Some of these results are doubtful; see the notes after them.", "values": {"host_band_gap_eV": 0.89, "stable_charges": [0], "transition_levels": [], "formation_energy_with_fermi_level_at_valence_band_top_eV": {"0": 0.76}, "formation_energy_with_fermi_level_in_mid_gap_eV": 0.76, "growth_for_these_energies": {"favours_the_defect": "most", "chemical_potentials_from_elements_at_0_K_eV": {"O": -2.94, "S": -0.51}, "in_equilibrium_with": ["the phases into which the crystal would decompose, in its place", "elemental Ag", "solid Ag₃P₁₁ from the Materials Project", "solid Ag₃PS₄ from the Materials Project", "solid P₂O₅ from the Materials Project"]}}, "structure": {"cell": {"a": 11.992, "b": 3.541, "c": 5.878}, "sites": [["Ag", "4c", 0.1468, 0.25, 0.0913], ["P", "4c", 0.0013, 0.25, 0.3739], ["S", "4c", 0.3428, 0.25, 0.2666]], "relaxed_in": "r²SCAN", "starting_structure": "a calculated one from the Alexandria database"}, "ground_state": {"method": "r²SCAN", "program": "our DFT code", "energy_above_hull_meV_per_atom": 35, "magnetic_order": "none"}, "notes_on_the_results": {"notes": ["Aligned by the mean electrostatic potential, HSE06's valence-band top lies 0.37 eV below r²SCAN's, and its conduction-band bottom 0.14 eV above r²SCAN's, whose gap is 0.37 eV with the supercell's settings. Unless it is said below, a deep level stays put while those edges move, so its depth changes by that edge's shift.", "The defect is neutral at every Fermi level, with no level in the gap.", "At a charge of 0, it has 1 P at 1.54 Å, where S had 1 P at 2.07 Å, and lies 0.4 Å off the site.", "These energies put the crystal 35 meV per atom above its competing phases of other formulas, so it is taken as level with them, which narrows the chemical potentials' range or fixes them."], "on_the_method": {"known_error": "This sort of defect wasn't checked systematically, but donors' levels deeper than 0.1 eV were 0.4 eV from measured ones on average, and anion vacancies' 0.6 eV; formation energies were 0.5 eV off for Schottky and Frenkel pairs, nearly all in halides, and a like calculation of neutral oxygen vacancies was 0.8 eV off."}}, "run_times": {"this_property": ["Our DFT code, r²SCAN single point (12 atoms, 48 k-points): 8 s on 4 vCPUs (AMD EPYC).", "Our DFT code, HSE06 single point with band energies (12 atoms, 64 k-points, bands at 1 k-point): 65 s on 16 vCPUs (AMD EPYC).", "Our DFT code, HSE06 single point (12 atoms, 64 k-points): 46 s on 16 vCPUs (AMD EPYC).", "Our DFT code, r²SCAN single point with band energies (12 atoms, 120 k-points, bands at 4 k-points): 10 s on 4 vCPUs (AMD EPYC).", "Our DFT code, r²SCAN DFPT permittivity and Born charges with their ground state (12 atoms, 30 k-points): 1.8 min on 16 vCPUs (AMD EPYC).", "Our DFT code, r²SCAN DFPT Γ-point phonons with their ground state (12 atoms, 30 k-points): 6.3 min on 16 vCPUs (AMD EPYC).", "pydefect, finite-size charge corrections, 12 runs: 2 to 3 s each on 4 vCPUs (AMD EPYC), summing to 31 s.", "Its runs, timed or not, include those on the perfect crystal, and any on an element, but not those behind its hull of competing phases."]}}